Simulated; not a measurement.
{"formula": "Pd2ZrGa", "space_group": "Fm-3m", "property": "plasma frequency and Fermi velocity", "method": {"name": "r²SCAN", "program": "The DFT code and BoltzTraP2 26.3.1", "known_error": "In our tests on 28 metals, its plasma frequencies missed the measured ones by 13% in the median and were mostly too high, most of all in the magnets Fe and FeSn, at 1.7 and 2.6 times the measured."}, "notes": ["BoltzTraP2 interpolated the bands from 120 irreducible k-points. The sums over the Fermi surface are at 300 K, without spin–orbit coupling. The plasma frequency is Drude's, unscreened. All electrons are taken to have one mean free path λ, which isn't calculated. Correlations that make electrons heavier are left out."], "values": {"plasma_frequency_eV": 4.43, "rms_fermi_velocity_1e5_m_per_s": 4.35, "resistivity_times_mean_free_path_1e-16_ohm_m2": 11.6}, "structure": {"cell": {"a": 6.411}, "sites": [["Pd", "8c", 0.25, 0.25, 0.25], ["Zr", "4a", 0, 0, 0], ["Ga", "4b", 0.5, 0.5, 0.5]], "relaxed_in": "r²SCAN", "starting_structure": "a calculated one from the Materials Cloud three-dimensional crystals database, as copied in the data set Massive Atomic Diversity"}, "ground_state": {"method": "r²SCAN", "program": "dft", "energy_above_hull_meV_per_atom": 52, "magnetic_order": "none"}, "notes_on_the_results": {"notes": ["The remaining notes are on the crystal's structure and ground state.", "Another structure of this formula, one from Alexandria in space group P6_3/mmc, lies 37 meV per atom below the crystal."]}, "run_times": {"this_property": ["r²SCAN single point with band energies, 3 runs (4 atoms, 9×9×9 k-mesh): from 3 s (bands at 47 k-points) to 26 s (bands at 320 k-points) on 4 vCPUs, summing to 32 s.", "BoltzTraP2, band interpolation and Boltzmann transport, 2 runs (4 atoms, 4 bands): 8 s (47 irreducible k-points) and 8 s (120 irreducible k-points) on 4 vCPUs (AMD EPYC).", "Together these used 3.2 vCPU-minutes."]}}